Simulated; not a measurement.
{"formula": "RaAg2GeS4", "space_group": "I-42m", "property": "spin–orbit splittings at the band edges", "method": {"name": "r²SCAN with spin–orbit coupling", "program": "dft", "known_error": "In our tests on 11 semiconductors with no atom heavier than tellurium, r²SCAN's split-off energies were typically 5% under the measured ones (in Carrier and Wei, arXiv:cond-mat/0403409), while its gaps are usually too narrow, and its spin splittings have had only one test against measurement (Sakano et al., arXiv:1205.3005)."}, "notes": ["The bands, and so the gap, were made self-consistent with spin–orbit coupling, with no atom moved.", "Coordinates of k are in the reciprocal axes of the conventional cell.", "The remaining notes are on the crystal's structure and ground state.", "Nearly all the compounds of Ra from which the hull is built are copies of like elements' compounds, so a missing competing phase is likelier than usual.", "r²SCAN puts Cu's and Ag's filled d levels too high, so such a compound's gap is typically 0.6 to 1.1 eV too narrow, and can close."], "structure": {"cell": {"a": 6.841, "c": 8.367}, "sites": [["Ag", "4d", 0, 0.5, 0.25], ["Ra", "2a", 0, 0, 0], ["Ge", "2b", 0, 0, 0.5], ["S", "8i", 0.1874, 0.1874, 0.3467]], "relaxed_in": "r²SCAN", "starting_structure": "a calculated one, made by putting other elements into a structure from the Materials Project or the Crystallography Open Database, with its cell estimated from like compounds, by learned potentials and a fit to DFT's volumes"}, "values": {"r²SCAN_gap_without_the_coupling_eV": 1.09, "r²SCAN_gap_with_the_coupling_eV": 1.09, "valence_top_at": "zone-boundary point k = (0, 0, 1)", "conduction_bottom_at": "Γ", "valence_spin_splitting_meV": 0, "valence_spin_splitting_coefficient_α_eV_Å": "under 0.05", "conduction_spin_splitting_meV": 0, "conduction_spin_splitting_coefficient_α_eV_Å": "under 0.05"}, "ground_state": {"method": "r²SCAN", "program": "dft", "energy_above_hull_meV_per_atom": 0, "magnetic_order": "none"}, "notes_on_the_results": {"notes": ["Without the coupling, neither edge is a threefold level that lies clear of the other bands, so no split-off energy is given.", "Spins at the valence edge: the band's two branches lie within 1 meV of each other. Near the zone-boundary point k = (0, 0, 1) they have no splitting that is linear in k, or one with a coefficient under 0.05 eV Å. The fit gives about 0.027, which is too small to be resolved here.", "Spins at the conduction edge: the band's two branches lie within 1 meV of each other. Near Γ they have no splitting that is linear in k, or one with a coefficient under 0.05 eV Å. The fit gives about 0.030, which is too small to be resolved here."]}, "run_times": {"this_property": ["r²SCAN+SOC single point with band energies (8 atoms, 75 k-points, with a search for the band edges over many further k-points): 42 s on 16 vCPUs (AMD EPYC)."]}}